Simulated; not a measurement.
{"formula": "Fe15Pd", "space_group": "Pm-3m", "property": "phonon-limited electrical resistivity", "method": {"name": "Harmonic phonons and their coupling to each spin's electrons by linear response in PBEsol, without spin–orbit coupling, and then the Boltzmann equation with the spins held in the ground state's order, whose result our own script scales to the converged plasma energies", "program": "dft", "known_error": "It leaves out magnons and disorder of the spins, and in our tests it gave 0.24 to 0.79 times the measured resistivities of seven magnets that are ordered at 300 K, and Fe's current a polarisation of 21%, against 77% measured in a film (arXiv:2412.20531)."}, "notes": ["Its metals are perfectly ordered here, and a real alloy of them may not be. The resistivity is the ordered model's. Scattering by disorder is left out, and can far outweigh the phonons', so the disordered alloy's may be many times higher.", "The mesh of phonons stands for a supercell 11 Å wide.", "The current is shared between the spins by Ziman's formula, as if only phonons scattered, and no collision flipped a spin.", "Magnons and disorder of the spins are left out. They add to the resistivity and mix the two spins' currents, the more so the nearer the ordering temperature is, which isn't calculated here.", "A magnet's phonons are interpolated plainly, with no correction from the mesh for the Fermi surface, which can put λ a fifth or more off.", "These numbers are for spins that are held in order, which can itself make directions differ. If the real crystal orders only below 300 K, or not at all, then at 300 K its current isn't polarised, and any disordered moments may scatter more than the phonons do.", "It's in PBEsol since we don't run r²SCAN's linear response on magnets.", "The remaining notes are on the crystal's structure and ground state.", "r²SCAN puts the magnetic metals Cr, Fe and Co too low in energy beside many of their compounds, so one that has been made can seem unstable, most of all where that element is among its competing phases.", "r²SCAN can give a metal moments that are too large, or that the real one lacks, and can choose the wrong order."], "caution": "Some of these results are doubtful; see the notes after them.", "values": {"resistivity_300K_microohm_cm": 12, "current_weighted_mean_free_path_300K_nm": 7.8, "currents_spin_polarisation_towards_the_majority_percent": 56, "carriers_by_spin": {"majority": {"plasma_energy_eV": 4.8, "states_at_fermi_level_per_eV_per_atom": 0.77, "electron_phonon_coupling_lambda": 0.33, "transport_electron_phonon_coupling": 0.35}, "minority": {"plasma_energy_eV": 2.8, "states_at_fermi_level_per_eV_per_atom": 0.41, "electron_phonon_coupling_lambda": 0.38, "transport_electron_phonon_coupling": 0.42}}}, "structure": {"cell": {"a": 5.763}, "sites": [["Fe", "1a", 0, 0, 0], ["Fe", "3c", 0, 0.5, 0.5], ["Fe", "3d", 0.5, 0, 0], ["Fe", "8g", 0.2455, 0.2455, 0.2455], ["Pd", "1b", 0.5, 0.5, 0.5]], "relaxed_in": "r²SCAN", "starting_structure": "a calculated one, made by putting other elements into a structure from the Materials Project or the Crystallography Open Database and relaxing it with the learned potential PET-OMat"}, "ground_state": {"method": "r²SCAN", "program": "dft", "energy_above_hull_meV_per_atom": 1, "magnetic_order": "ferromagnetic"}, "notes_on_the_results": {"notes": ["The values aren't for the structure given, but for the one to which it relaxes again in PBEsol, where its volume is 5.9% smaller. The moments within its atoms' spheres are 18% below the ground state's, and its net moment is 34.72 μB per formula unit, against the ground state's 40.68.", "Any mean free path isn't scaled to the converged plasma energies, and its convergence wasn't checked. With an eighth of the points on the mesh for the Fermi surface, the resistivity differs by 2%. For a spin that carries much of the current, the density of states on the mesh for the Fermi surface is 4% below the converged one, so λ is probably about as much too low. The phonons' own mesh wasn't refined."]}, "run_times": {"this_property": ["PBEsol single point, 2 runs (16 atoms, spin-polarised): 15 s (54 k-points) and 47 s (500 k-points) on 4 vCPUs (Intel Xeon).", "PBEsol relaxation (16 atoms, 256 k-points, spin-polarised, 7 steps): 19 s on 16 vCPUs (Intel Xeon).", "PBEsol DFPT electron–phonon coupling with its ground state and Boltzmann resistivity (16 atoms, 6×6×6 k-mesh, 2×2×2 q-mesh, 16×16×16 fine k- and q-mesh, spin-polarised): 76 min on 60 vCPUs (Intel Xeon).", "Together these used 76 vCPU-hours."]}}